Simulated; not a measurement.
{"formula": "VCl3", "space_group": "R-3", "property": "relaxed structure and ground state", "method": {"name": "vdW-DF2", "program": "VASP 6.6.1", "in_general": "The crystal is relaxed with density functional theory in VASP, a plane-wave PAW code, using vdW-DF2, a nonlocal van der Waals functional, with spin. DFT starts from a learned potential's guess (PET-MAD or PET-OMat) where that lies near the starting structure, and from the starting structure too where the guess goes far. A few collinear magnetic orders are tried wherever a moment survives, and the relaxation keeps the starting symmetry unless such an order lowers it. All this is at 0 K, for perfectly ordered crystals, without zero-point energy, spin–orbit coupling or a Hubbard U. VASP gives the energies, forces and stresses, and our own optimiser moves the atoms and the cell, with the stress corrected for the finite cutoff.", "caveats": ["This functional's exchange is a GGA's, which makes a magnetic insulator's gap far too narrow, or closes it. In our test rev-vdW-DF2 gave NiCl₂ 1.0 eV, where HSE06 gave 4.2."]}, "notes": ["This functional's exchange is a GGA's, which makes a magnetic insulator's gap far too narrow, or closes it. In our test rev-vdW-DF2 gave NiCl₂ 1.0 eV, where HSE06 gave 4.2."], "caution": "Some of these results are doubtful; see the notes after them.", "values": {"volume_Å3_per_atom": 24.27, "density_g_per_cm3": 2.69, "formation_energy_eV_per_atom": -1.542, "band_gap_eV": 0.1, "least_direct_gap_eV": 0.12, "magnetic_order": "ferromagnetic", "net_spin_moment_μB_per_formula_unit": 2.0, "largest_atomic_spin_moment_μB": 1.72}, "structure": {"cell": {"a": 6.174, "c": 17.646}, "sites": [["V", "6c", 0, 0, 0.1668], ["Cl", "18f", 0.0003, 0.349, 0.4219]], "relaxed_in": "vdW-DF2", "starting_structure": "a measured one from the Crystallography Open Database", "before_relaxation": {"space_group": "R-3", "cell": {"a": 6.012, "c": 17.34}, "sites": [["V", "6c", 0, 0, 0.1667], ["Cl", "18f", 0, 0.3333, 0.422]]}}, "measured": ["Measured at an unlisted temperature: a = 6.012 Å and c = 17.340 Å (Klemm and Krose, Zeitschrift für anorganische und allgemeine Chemie 253, 218, 1947; COD 1536707). Cells that old were often given in kX units, and so may be 0.2% too short. The relaxed volume is 7.3% larger. In the measured cell, the relaxed fractional coordinates put every atom within 0.10 Å of its measured place."], "notes_on_the_results": {"notes": ["Relaxed VCl₃: space group R-3, 8 atoms in the primitive cell, 24.27 Å³ per atom, 2.69 g/cm³", "Neighbours: V has 6 Cl at 2.44 Å [VCl₆ octahedron]. Cl has 2 V at 2.44 Å (94° apart). The shortest V–V distance is 3.56 Å.", "The strongest bonds, judged by their lengths, form layers, and the shortest contact between those is Cl–Cl at 3.72 Å.", "DFT ends in this structure both from the starting structure and from a learned potential's guess.", "Formation energy: −1.542 eV per atom, from bcc V (space group Im-3m) and Cl₂ molecules.", "Magnetism: undecided, since the lowest states are too close to rank with confidence. One has opposed spins and no net moment, and the results here are for another, which is ferromagnetic, with a net moment of 2.00 μB per formula unit (μ₀M = 0.240 T). The moments within atomic spheres, whose radii are about 0.4 of each atom's shortest bond and so grow with it, are V 1.72 μB.", "This is the lowest state found from 12 collinear starts. On the structure relaxed from parallel spins, rougher runs with fewer k-points give the states these energies in meV per V, by the share of V–V pairs that are opposed: parallel, 0; none at 3.56 Å, all at 5.89 Å and all at 6.88 Å, +1.1; 1/3 at 3.56 Å, all at 5.89 Å and 5/9 at 6.88 Å, +5.7; 1/3 at 3.56 Å, none at 5.89 Å and 4/9 at 6.88 Å, +5.8; all at 3.56 Å, none at 5.89 Å and 2/3 at 6.88 Å, +133. With each relaxed and with the full k-points, the best other state lies 1.1 meV per V higher. The list leaves out further states, from +5.9 up.", "Band gap (vdW-DF2): 0.10 eV, indirect, from a point near k = (0.31, 0.01, 1.01) to the zone-boundary point k = (0, 0, 1.5). Both edges belong to the majority spin. The least direct gap within one spin is 0.12 eV, at the zone-boundary point k = (0, 0, 1.5). Here k is in the reciprocal axes of the conventional cell."]}, "run_times": {"this_calculation": ["VASP, vdW-DF2 single point, 7 runs (8 atoms): from 33 s (4×4×4 k-mesh, light settings) to 2.5 min (128 k-points, spin-polarised) on 16 vCPUs, summing to 9.5 min.", "VASP, vdW-DF2 single point, 9 runs (spin-polarised, light settings): from 1.7 min (16 atoms, 32 k-points) to 11 min (32 atoms, 16 k-points) on 32 vCPUs, summing to 42 min.", "The learned potential PET-OMat, finite-difference Hessian to precondition DFT's relaxation, 5 runs: from 9 s (8 atoms) to 10 s (16 atoms) on 4 vCPUs (AMD EPYC), summing to 46 s.", "VASP, vdW-DF2 relaxation, 4 runs (8 atoms, spin-polarised): from 3.0 min (50 k-points, 4 steps) to 21 min (100 k-points, 17 steps) on 16 vCPUs (AMD EPYC), summing to 35 min.", "VASP, vdW-DF2 relaxation (16 atoms, 50 k-points, spin-polarised, 3 steps): 7.4 min on 32 vCPUs (AMD EPYC).", "VASP, vdW-DF2 single point with band energies (8 atoms, 100 k-points, bands at 198 k-points, spin-polarised): 4.8 min on 16 vCPUs (AMD EPYC).", "Together these used 40 vCPU-hours."]}}